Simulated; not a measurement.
{"step": "Rh(acac)(cod)* + O* → Rh(acac)* + cyclo[CH(O)CH2CH2CHCHCH2CH2CH]*", "covered_by": "O*, 14 in the cell, or 7.9 a nm²", "abbreviations": {"acac": "acetylacetonate, C5H7O2", "cod": "1,5-cyclooctadiene, C8H12"}, "face": "Rh(211)", "about": "Part of a network of reactions for the thermal atomic layer deposition of Rh on itself. The slab was cut from the crystal at rev-vdW-DF2's lattice (a = 3.811 Å), and is 8.4 Å thick, with its lowest 50% of atoms held. It has (111) terraces three atoms wide, between (100) steps. In rev-vdW-DF2's tests of this slab with Cl, CO and an adatom, a finer k-mesh than the energies' moved an energy of adsorption by up to 0.02 eV (1.3%), a wider cell (where the site was the same) by 0.006 eV (0.4%), and more held layers by 0.03 eV (1.7%), where the percentages are of those energies' mean size. The clean slab has no moment in rev-vdW-DF2, but r²SCAN+rVV10 has a magnetic state that is 2 meV an atom lower, which isn't used.", "method": "Plane-wave PAW DFT in our DFT code. rev-vdW-DF2 made the structures and vibrations, from starts that learned potentials proposed, and r²SCAN+rVV10, optB88-vdW and RPBE are single points on those structures. optB88-vdW is close kin to rev-vdW-DF2, so their agreement shows little. RPBE has no dispersion, so it binds large fragments too weakly, to the slab and to each other. A star marks what is adsorbed. Energies are electronic, with no zero-point energy unless they say so. PET-MAD ran with D3 dispersion. The slab is Rh120, with its lowest 60 atoms held, in a cell of 1.78 nm² by 27.5 Å, with a dipole correction. Its k-mesh is 2×2 shifted for structures and 2×2 shifted for energies, which are extrapolated from a Gaussian smearing of 0.2 eV. Each energy had a search for lower electronic states. rev-vdW-DF2's also tested for a magnet, and the other methods have spin only where it found one. In a bond or a structure the slab's atoms are marked (s) and the layer's (l), and z is from the slab's highest atom under the layer alone. Atoms count as bonded within 1.22 times the sum of their covalent radii plus 0.1 Å, and hollows of different stacking aren't told apart. Wavenumbers are with the slab held still, so by the reduced mass the stretch of a bond to one of its atoms is too low, by up to about half where that atom is much the lighter. The layer is held still too, so the stretch of a heavy atom's bond to one of its light atoms can be several times too low. The layer's copies are spectators, and whatever the equation names is added to them. Every structure has that same count, which stay whole on the slab but are arranged anew, and its energy is taken against the layer alone, as its own search arranged it, which needn't be the lowest way. What is added can squeeze the spectators into the rest of a small cell, which can cost more than on a wide face at this coverage. Only a metal atom that is added, bare or in a complex, may bond to spectators, and not if one of its ligands is their like. Any other bond to one counts as another species, and so as another step. Whether such a layer would form, or last at a process's temperature, isn't tested here. Each reactant and product is at its lowest found, in a cell of its own with the whole layer. But Rh(acac)(cod)* was sought by landing the free molecule, so a lower form may lie behind a barrier. A path may pass through such a form, and the values still count from the given one.", "the_layer_alone_in_rev-vdW-DF2": {"copies_by_their_bonds": {"O to 3 Rh": 13, "O to 2 Rh": 1}}, "search": "The learned potential PET-MAD began 32 scans, tried tops in 48 further arrangements of the spectators, and refined the lowest. DFT tried 1 of its lowest paths, and a lower one may exist. Moves between sites, of the spectators too, are taken to be faster than the step.", "known_errors": ["Against 15 barriers of small molecules on Ru, Rh, Ir and NiAl, derived from measurements (three are those of functionals that match molecular beams, one of them RPBE), the mean absolute error was 0.41 eV (46% of the mean size) in rev-vdW-DF2, 0.50 (55%) in r²SCAN+rVV10, 0.35 (39%) in optB88-vdW and 0.16 (18%) in RPBE. On average rev-vdW-DF2 put the 7 from the gas 0.56 eV (77%) too low, the 5 splittings on the surface 0.29 eV (31%) too low and the 3 recombinations 0.28 eV (22%) too high. In rev-vdW-DF2, 29 differences between them of over 0.2 eV (0.87 on average) were 58% off, and 86% had the right sign. So rev-vdW-DF2 missed our pass mark (0.2 eV and 25%, with differences under 50% off and 85% right in sign). RPBE met it. Trends between faces are barely tested. No measured case had a halogen, a precursor or a large ligand, or was on Mo or a silicide.", "In all 26 whole reactions that were checked against tabulated enthalpies (of metal halides, carbonyls and RuO₄), all four methods put the way from the gaseous precursor to the film too far uphill, by a mean 1.6 to 1.9 eV a molecule (47% to 57% of the mean size). Their spread doesn't show this error, and how it's shared among the steps is unknown.", "That check is of clean faces. Among spectators only two values were checked, water's binding among O on Ru and CO's barrier to burning among O on Rh (with 0.44 of a layer, against the measured 0.5), and the mean absolute error was 0.18 eV (20% of the mean size) in rev-vdW-DF2, 0.33 (37%) in r²SCAN+rVV10, 0.18 (21%) in optB88-vdW and 0.27 (30%) in RPBE. These are too few for a pass.", "A lower arrangement may exist. A fragment that is no step's reactant has seldom had such a start.", "Of 161 random states and tops on covered faces, a search twice as long from another seed found one lower by over 0.1 eV for 29 (18%), by 1.12 eV at most, and only a higher one for 25. It found one for 1 of the 2 that had none.", "In 14 random cases with no spin in the narrower cells, VASP's r²SCAN+rVV10 gave the saddles' heights over their two ends within 0.008 eV of this program's on average (1.0% of their mean size), and 0.04 eV at worst."], "outcome": "The top is a saddle that was converged on DFT's forces, with a negative curvature along its mode. DFT relaxations from its two sides gave the structures before and after it. Those could stop at 0.05 eV/Å, so either may be a shelf and no true minimum. It's the highest point of a path of several stages, not all of which DFT followed.", "top_above_the_reactants_eV": {"covered": {"rev-vdW-DF2": 3.29, "r²SCAN+rVV10": 3.12, "optB88-vdW": 3.26, "RPBE": 4.84, "range": "1.72 eV, 47% of their mean size (0.17 eV without RPBE)"}}, "rates": {"about": "By transition-state theory, at kT/h over the highest in free energy of the top and the two sides, with no tunnelling, diffusion or count of equivalent paths. Where two fragments meet, a constant is per site, and is to be multiplied by both coverages. The adsorbate's atoms vibrate harmonically on a rigid slab, with imaginary modes and those under 50 cm⁻¹ raised to that, which understates the entropy of what is loosely bound. They leave out the layer's own vibrations and the entropy of its arrangements. The products apart have no energy here, so no rise to them is counted.", "°C": [200, 300, 400], "forward": {"rev-vdW-DF2_zero_point_change_to_the_top_eV": -0.11, "rev-vdW-DF2_prefactor_over_the_top_at_300_°C_per_s": "8.7e+12", "log10_rate_constant_per_s": {"rev-vdW-DF2": [-21.0, -15.0, -10.8], "r²SCAN+rVV10": [-19.2, -13.5, -9.5], "optB88-vdW": [-20.7, -14.7, -10.5], "RPBE": [-37.5, -28.6, -22.4], "range": [18.3, 15.1, 12.9], "range_without_RPBE": [1.8, 1.5, 1.3]}}}, "in_rev-vdW-DF2": {"apart": {"Rh(acac)(cod)*": "C to 1 Rh", "O*": "O to 3 Rh"}, "along_the_path": {"before": {"eV_against_the_top_on_the_structures_mesh": -0.69, "parting_Rh1–C18_Å": 2.17, "forming_C28–O36_Å": 2.73, "bonded": "Rh to 4 Rh; C to 1 Rh (×4); O to 1 Rh; O to 3 Rh"}, "top": {"eV_against_the_top_on_the_structures_mesh": 0.0, "parting_Rh1–C18_Å": 2.23, "forming_C28–O36_Å": 2.1, "bonded": "Rh to 4 Rh; C to 1 Rh (×2); O to 3 Rh"}, "after": {"eV_against_the_top_on_the_structures_mesh": -0.97, "parting_Rh1–C18_Å": 2.17, "forming_C28–O36_Å": 1.47, "bonded": "Rh to 5 Rh; C to 1 Rh (×3); O to 1 Rh; O to 2 Rh"}}, "at_the_top": {"bonds_to_the_slab_Å": {"Rh1–Rh(s)": [2.63, 2.69, 2.77, 2.79], "C8–Rh(s)": [2.18], "C26–Rh(s)": [2.23], "O36–Rh(s)": [2.02, 2.06, 2.39]}, "own_bonds_Å": {"C2–C6": 1.51, "Rh1–O7": 2.24, "C6–O7": 1.27, "C6–C8": 1.45, "C8–C10": 1.46, "C10–C11": 1.5, "Rh1–O15": 2.3, "C10–O15": 1.25, "Rh1–C16": 2.29, "Rh1–C18": 2.23, "C16–C18": 1.4, "C18–C20": 1.51, "C20–C23": 1.54, "C23–C26": 1.51, "C26–C28": 1.42, "C28–C30": 1.49, "C16–C33": 1.5, "C30–C33": 1.53}, "bader_charge_e": -0.29, "bader_charges_e": {"Rh1": 0.42, "C2": 0.0, "C6": 0.79, "O7": -1.09, "C8": -0.12, "C10": 0.87, "C11": -0.0, "O15": -1.09, "C16": -0.08, "C18": -0.06, "C20": 0.06, "C23": 0.06, "C26": -0.07, "C28": 0.05, "C30": 0.06, "C33": 0.04, "O36": -0.8}, "work_function_eV": {"the_layer_alone": 5.82, "with_it": 4.43}, "wavenumbers_cm-1": "384i 60 62 73 89 98 107 108 119 128 141 154 161 164 171 178 191 204 216 235 258 269 290 299 309 330 380 390 403 430 439 463 500 528 551 610 641 649 661 722 766 799 810 836 852 863 868 897 953 955 959 974 986 992 1000 1002 1008 1027 1043 1123 1128 1159 1189 1200 1203 1220 1233 1248 1298 1310 1327 1328 1339 1343 1350 1364 1372 1384 1399 1401 1404 1411 1412 1428 1433 1445 1465 1497 1558 2703 2881 2903 2919 2925 2930 2933 2938 2965 2968 2972 2981 2987 3005 3023 3036 3052 3057 3082", "to_the_nearest_spectators_Å": ["H27–O(l) 2.28", "H14–O(l) 2.31", "H35–O(l) 2.45"]}}, "notes": ["Rh(acac)(cod)* is bound differently on the clean face (Rh to 5 Rh; C to 1 Rh (×4); O to 1 Rh (×2); H to 1 Rh), so the two faces' values are of unlike states.", "Some of the clean face's values are from a cell of another width.", "The clean face's top is no saddle."], "doubts": ["Some of these results are doubtful; see the notes after them."], "notes_on_the_results": {"doubts": ["Rh(acac)(cod)*, with the layer, moves an atom of the slab by about 0.78 Å, so it doesn't simply lie on the face as that was cut.", "The top, with the layer, moves an atom of the slab by about 1.18 Å, so it doesn't simply lie on the face as that was cut.", "Past the top the new bond has formed, but the products are still joined. DFT didn't follow the rest of the way, so the barrier may be too low."]}, "run_times": ["a search for a fragment's layers with the learned potential PET-MAD (160 atoms): 5,590 s on 16 vCPUs (Intel Xeon).", "anneals by molecular dynamics, and relaxations with a learned potential, and not DFT (134 atoms): 45 s on one shared H100.", "relaxations with a learned potential, and not DFT (134 atoms): 1 s on one shared H100.", "rev-vdW-DF2 relaxation of a slab in our DFT code, 5 runs (134 atoms): 206 to 1,100 s each on 16 vCPUs (AMD EPYC, Intel Xeon).", "rev-vdW-DF2 single point on a slab in our DFT code, with a search for lower electronic states, 4 runs (134 to 170 atoms): 84 to 2,569 s each on 16 vCPUs (AMD EPYC, Intel Xeon).", "a search for a fragment's poses with the learned potential PET-MAD (155 atoms): 2,779 s on 16 vCPUs (AMD EPYC).", "a search for a step's saddles with the learned potential PET-MAD, 2 runs (156 to 170 atoms): 4,041 to 9,048 s each on 16 vCPUs (AMD EPYC).", "a search for a fragment's poses among spectators with the learned potential PET-MAD (169 atoms): 3,794 s on 16 vCPUs (Intel Xeon).", "rev-vdW-DF2 search for a saddle and its ends in our DFT code, with the learned potential PET-MAD choosing the steps (170 atoms): 6,979 s on 16 vCPUs (Intel Xeon).", "r²SCAN+rVV10 single point on a slab in our DFT code, with a search for lower electronic states, 2 runs (134 to 170 atoms): 945 to 1,747 s each on 16 vCPUs (Intel Xeon).", "optB88-vdW single point on a slab in our DFT code, with a search for lower electronic states, 2 runs (134 to 170 atoms): 98 to 319 s each on 16 vCPUs (AMD EPYC, Intel Xeon).", "RPBE single point on a slab in our DFT code, with a search for lower electronic states, 2 runs (134 to 170 atoms): 69 to 115 s each on 16 vCPUs (AMD EPYC).", "rev-vdW-DF2 force constants of an adsorbate by finite differences in our DFT code, 6 runs (170 atoms): 2,038 to 6,010 s each on 16 vCPUs (AMD EPYC, Intel Xeon)."]}